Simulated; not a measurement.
{"formula": "NH4InBr3", "space_group": "P-1", "property": "electric field gradients and quadrupole couplings", "method": {"name": "r²SCAN+rVV10", "program": "dft", "known_error": "In our tests on 74 crystals, 83 quadrupole couplings of various elements lay typically 10% from the measured ones, and within 25% four times in five, though small ones can be far off."}, "notes": ["The gradients are for atoms at rest. Vzz is the tensor's principal value of largest size. A coupling is the size of eQVzz/h, for the isotope's tabulated quadrupole moment Q (Stone, IAEA, INDC(NDS)-0833, 2021). A site's number counts its element's sites in the structure's order.", "Spin–orbit coupling is left out, which can move the gradients at and beside In. In our tests it moved some heavy elements' by next to nothing, and Bi's in Bi₂Se₃ by over half.", "Our tests had no ²H, and no ¹⁴N in a molecule. Where water or a CH₃, NH₃ or NH₄ group turns, a measured coupling is an average, and can be far smaller.", "The remaining notes are on the crystal's structure and ground state.", "The gap in r²SCAN+rVV10 is typically 20 to 30% too narrow, by our tests."], "caution": "Some of these results are doubtful; see the notes after them.", "values": {"sites": {"N1": {"Vzz_1e21_V_per_m2": 0.13, "asymmetry": 0.89, "isotope": "14N", "quadrupole_coupling_size_MHz": 0.064, "highest_NQR_line_MHz": 0.062}, "N2": {"Vzz_1e21_V_per_m2": 0.44, "asymmetry": 0.06, "isotope": "14N", "quadrupole_coupling_size_MHz": 0.22, "highest_NQR_line_MHz": 0.168}, "H1": {"Vzz_1e21_V_per_m2": 2.98, "asymmetry": 0.01, "isotope": "2H", "quadrupole_coupling_size_MHz": 0.206, "highest_NQR_line_MHz": 0.155}, "H2": {"Vzz_1e21_V_per_m2": 2.93, "asymmetry": 0.0, "isotope": "2H", "quadrupole_coupling_size_MHz": 0.202, "highest_NQR_line_MHz": 0.152}, "H3": {"Vzz_1e21_V_per_m2": 2.97, "asymmetry": 0.0, "isotope": "2H", "quadrupole_coupling_size_MHz": 0.205, "highest_NQR_line_MHz": 0.154}, "H4": {"Vzz_1e21_V_per_m2": 3.12, "asymmetry": 0.01, "isotope": "2H", "quadrupole_coupling_size_MHz": 0.216, "highest_NQR_line_MHz": 0.163}, "H5": {"Vzz_1e21_V_per_m2": 3.08, "asymmetry": 0.0, "isotope": "2H", "quadrupole_coupling_size_MHz": 0.213, "highest_NQR_line_MHz": 0.16}, "H6": {"Vzz_1e21_V_per_m2": 2.86, "asymmetry": 0.01, "isotope": "2H", "quadrupole_coupling_size_MHz": 0.198, "highest_NQR_line_MHz": 0.148}, "H7": {"Vzz_1e21_V_per_m2": 2.87, "asymmetry": 0.01, "isotope": "2H", "quadrupole_coupling_size_MHz": 0.198, "highest_NQR_line_MHz": 0.149}, "H8": {"Vzz_1e21_V_per_m2": 2.88, "asymmetry": 0.01, "isotope": "2H", "quadrupole_coupling_size_MHz": 0.199, "highest_NQR_line_MHz": 0.15}, "In1": {"Vzz_1e21_V_per_m2": -3.95, "asymmetry": 0.07, "isotope": "115In", "quadrupole_coupling_size_MHz": 73.7, "highest_NQR_line_MHz": 12.3}, "In2": {"Vzz_1e21_V_per_m2": 1.83, "asymmetry": 0.32, "isotope": "115In", "quadrupole_coupling_size_MHz": 34.1, "highest_NQR_line_MHz": 5.63}, "Br1": {"Vzz_1e21_V_per_m2": 20.1, "asymmetry": 0.21, "Vzz_axis": "towards a neighbouring In", "isotope": "79Br", "quadrupole_coupling_size_MHz": 150, "highest_NQR_line_MHz": 75.4}, "Br2": {"Vzz_1e21_V_per_m2": 20.4, "asymmetry": 0.22, "Vzz_axis": "towards a neighbouring In", "isotope": "79Br", "quadrupole_coupling_size_MHz": 152, "highest_NQR_line_MHz": 76.9}, "Br3": {"Vzz_1e21_V_per_m2": 23.3, "asymmetry": 0.2, "Vzz_axis": "towards a neighbouring In", "isotope": "79Br", "quadrupole_coupling_size_MHz": 174, "highest_NQR_line_MHz": 87.7}, "Br4": {"Vzz_1e21_V_per_m2": 19.0, "asymmetry": 0.1, "Vzz_axis": "at 87° to the line to its nearest atom, an H", "isotope": "79Br", "quadrupole_coupling_size_MHz": 142, "highest_NQR_line_MHz": 71.2}, "Br5": {"Vzz_1e21_V_per_m2": 19.7, "asymmetry": 0.27, "Vzz_axis": "at 88° to the line to its nearest atom, an H", "isotope": "79Br", "quadrupole_coupling_size_MHz": 147, "highest_NQR_line_MHz": 74.4}, "Br6": {"Vzz_1e21_V_per_m2": 22.6, "asymmetry": 0.22, "Vzz_axis": "towards a neighbouring In", "isotope": "79Br", "quadrupole_coupling_size_MHz": 169, "highest_NQR_line_MHz": 85.0}}}, "structure": {"cell": {"a": 7.507, "b": 7.904, "c": 12.682, "alpha": 98.03, "beta": 90.11, "gamma": 90.98}, "sites": [["N", "2i", 0.2344, 0.3912, 0.1004], ["N", "2i", 0.2556, 0.7485, 0.4453], ["H", "2i", 0.1498, 0.6647, 0.4278], ["H", "2i", 0.1688, 0.3328, 0.0332], ["H", "2i", 0.1738, 0.3638, 0.1688], ["H", "2i", 0.2112, 0.8654, 0.4793], ["H", "2i", 0.23, 0.5209, 0.1002], ["H", "2i", 0.3225, 0.7605, 0.3757], ["H", "2i", 0.3404, 0.6994, 0.4972], ["H", "2i", 0.3665, 0.3571, 0.0985], ["In", "2i", 0.2609, 0.9307, 0.7508], ["In", "2i", 0.271, 0.4209, 0.7386], ["Br", "2i", 0.0022, 0.5932, 0.6664], ["Br", "2i", 0.0421, 0.2536, 0.8545], ["Br", "2i", 0.2223, 0.1787, 0.5647], ["Br", "2i", 0.3124, 0.6554, 0.9151], ["Br", "2i", 0.4567, 0.7664, 0.2042], ["Br", "2i", 0.4951, 0.3918, 0.3564]], "relaxed_in": "r²SCAN+rVV10", "starting_structure": "a calculated one from the Alexandria database"}, "ground_state": {"method": "r²SCAN+rVV10", "program": "dft", "energy_above_hull_meV_per_atom": 24, "magnetic_order": "none"}, "notes_on_the_results": {"notes": ["By Löwdin's projections, Br2's p orbital along the axis of Vzz holds 1.69 electrons, and the two across it 1.88 each on average; Br3's p orbital along the axis of Vzz holds 1.69 electrons, and the two across it 1.90 each on average; Br6's p orbital along the axis of Vzz holds 1.67 electrons, and the two across it 1.89 each on average. These counts move charge from anions to cations, so they compare only between sites with like neighbours, and to about 0.03 electron. In our tests such counts followed large changes of a gradient, but not always those of about 10%.", "Where the asymmetry is near 1, Vzz's sign and axis say little.", "The remaining notes are on the crystal's structure and ground state.", "The crystal's relaxation began in space group P1 with 36 atoms in the primitive cell, and ended within 0.03 Å of the higher symmetry of space group P-1."]}, "run_times": {"this_property": ["r²SCAN+rVV10 single point with electric field gradients (36 atoms, 60 k-points): 32 s on 16 vCPUs (Intel Xeon).", "r²SCAN+rVV10 single point (36 atoms, 60 k-points): 55 s on 16 vCPUs (Intel Xeon).", "Together these used 23 vCPU-minutes."]}}